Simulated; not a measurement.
{"formula": "C3H13CaO11P", "space_group": "P2_1", "property": "Bader charges", "method": {"name": "r²SCAN+rVV10, with Bader's analysis of the density", "program": "our DFT code", "known_error": "In our tests on over 100 crystals, our DFT code's and VASP's mean charges of an element differed by 0.01 e in the median, and by about 0.3 e at most, in perchlorates, where our DFT code's match a calculation with all the electrons."}, "notes": ["Sites are numbered by element in the order of the structure's list, and are given only where an element's atoms differ by 0.05 e or more.", "A Bader charge is not an oxidation state: in a salt it's usually smaller, and in an alloy it also counts how the atoms share the space.", "Our own script averages the atoms' charges, and gives any maximum of the density on a bond between two like atoms of a non-metal or metalloid to those atoms.", "The remaining notes are on the crystal's structure and ground state.", "The gap in r²SCAN+rVV10 is typically 20 to 30% too narrow, by our tests."], "structure": {"cell": {"a": 5.695, "b": 7.644, "c": 12.307, "beta": 103.21}, "sites": [["Ca", "2a", 0.2468, 0.0012, 0.2205], ["H", "2a", 0.0641, 0.8261, 0.8083], ["H", "2a", 0.0606, 0.8107, 0.397], ["H", "2a", 0.0536, 0.803, 0.0003], ["H", "2a", 0.1488, 0.4184, 0.6755], ["H", "2a", 0.1403, 0.4389, 0.9937], ["H", "2a", 0.1004, 0.1892, 0.4208], ["H", "2a", 0.1323, 0.1551, 0.7335], ["H", "2a", 0.2371, 0.6759, 0.8581], ["H", "2a", 0.251, 0.5082, 0.3911], ["H", "2a", 0.4275, 0.2624, 0.0801], ["H", "2a", 0.4265, 0.0221, 0.5848], ["H", "2a", 0.4648, 0.2879, 0.5262], ["H", "2a", 0.4681, 0.081, 0.0258], ["C", "2a", 0.3307, 0.6795, 0.585], ["C", "2a", 0.4146, 0.4433, 0.3796], ["C", "2a", 0.4421, 0.2658, 0.4362], ["P", "2a", 0.4939, 0.0597, 0.8058], ["O", "2a", 0.0018, 0.8818, 0.0521], ["O", "2a", 0.016, 0.3371, 0.6817], ["O", "2a", 0.0673, 0.7138, 0.8457], ["O", "2a", 0.131, 0.7395, 0.5323], ["O", "2a", 0.2108, 0.0403, 0.7614], ["O", "2a", 0.2456, 0.1546, 0.3929], ["O", "2a", 0.3599, 0.5585, 0.6558], ["O", "2a", 0.394, 0.4157, 0.2626], ["O", "2a", 0.4319, 0.7394, 0.2188], ["O", "2a", 0.434, 0.4907, 0.0764], ["O", "2a", 0.4557, 0.1373, 0.0968]], "relaxed_in": "r²SCAN+rVV10", "starting_structure": "a measured one from the Crystallography Open Database"}, "values": {"mean_charges_e": {"Ca": 1.69, "H": 0.5, "C": 0.91, "P": 3.86, "O": -1.35}, "charges_of_unlike_sites_e": {"H1": 0.63, "H2": 0.64, "H3": 0.62, "H4": 0.65, "H5": 0.63, "H6": 0.65, "H7": 0.67, "H8": 0.63, "H9": 0.05, "H10": 0.63, "H11": 0.06, "H12": 0.06, "H13": 0.65, "C1": 1.74, "C2": 0.47, "C3": 0.54, "O1": -1.26, "O2": -1.28, "O3": -1.27, "O4": -1.28, "O5": -1.47, "O6": -1.23, "O7": -1.29, "O8": -1.38, "O9": -1.56, "O10": -1.54, "O11": -1.29}, "mean_basin_volumes_Å3": {"Ca": 11.8, "H": 2.8, "C": 5.9, "P": 3.0, "O": 17.2}}, "ground_state": {"method": "r²SCAN+rVV10", "program": "our DFT code", "energy_above_hull_meV_per_atom": 74, "magnetic_order": "none"}, "run_times": {"this_property": ["Our DFT code, r²SCAN+rVV10 single point with Bader charges (58 atoms, 72 k-points): 77 s on 16 vCPUs (Intel Xeon)."]}}